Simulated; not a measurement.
{"material": "amorphous SiO₂/largely crystalline HfO₂ with an oxide layer of 50% Ce and 50% Dy", "family": "dipole layers between amorphous silica and largely crystalline hafnia", "design": {"dopant": "Ce", "codopant": "Dy", "share": 50}, "added_cations_1e14_per_cm2": {"Ce": 3.63, "Dy": 3.63}, "method": "Learned potentials made this structure. NEP89 quenched the two films, and PET-MAD relaxed them, and then, with every mass set to 25 u, melted the middle of the stack at 5000 K, held it at 3200 K for 4.5 ps, cooled it to 1400 K in 9 ps and then to 100 K, and relaxed it. r²SCAN in our DFT code at 500 eV (PAW, Γ point, dipole correction) then relaxed it for up to 12 steps, towards 0.12 eV/Å. Atoms tagged 0 stayed where the potentials put them, and those tagged 2 moved as one body. The undoped stacks' and crystalline oxides' values were calculated beforehand in our DFT code, with the same PAW files. A threshold shift is the vacuum step of a blank, which is the same stack with a layer of HfO₂, less this stack's. The learned potential is poor for open 4f shells, so it melted Y in place of Dy, and only the DFT relaxation tells the two apart. There Dy is trivalent, with its 4f electrons held in the core, so their levels are left out of the gap.", "check_against_measurements": "This method missed its check: for six elements, differences between mean shifts were 0.32 V off, where 0.25 was allowed and predicting no change gives 0.44. That supports a large change's direction, and not its size. The other quantities are unchecked. No measured shift was compared for Ce. Measured with Dy alone, in other stacks: about −0.25 V from a 1 nm cap, of which an unknown share reached the interface (Van Elshocht et al., Journal of Vacuum Science and Technology B 27, 209, 2009).", "limits": "There is no silicon channel, gate metal or fixed charge, and the layer was put at the interface by hand. The potentials have no explicit long-range electrostatics. PET-MAD's energies favour large dipoles more than r²SCAN's do, so it probably exaggerates differences between layers. The slab's free faces can set its gap. The melt's height is fixed by an assumed volume for each oxide, which the added thickness mostly repeats.", "note": "This is one small glass. Its step scatters from glass to glass by 0.6 to 1.2 V, depending on the layer, so only the mean of many is a prediction. A state's shares are as our DFT code divides it among the atoms, and another division would give other shares.", "caution": "Some of these results are doubtful; see the notes after them.", "zero_of_the_shifts": "The blank only adds HfO₂ to HfO₂, which should shift nothing, yet its vacuum step lies 0.26 ± 0.05 V from that of the stack with no layer, for an unknown cause. So the zero of these shifts is unsure by about that much, and those from the blank were mostly more negative than the measured ones.", "threshold_shift_of_all_cells_V": {"mean": -0.493, "standard_error": 0.064, "cells": 121, "mean_from_the_stack_with_no_layer": -0.224}, "r2SCAN": {"vacuum_step_hafnia_less_silica_eV": -0.957, "slab_gap_eV": 1.131, "highest_filled_state_shares": {"O": 0.96, "Si": 0.0, "Hf": 0.04, "Dy": 0.0, "Ce": 0.0}, "lowest_empty_state_shares": {"O": 0.03, "Si": 0.0, "Hf": 0.0, "Dy": 0.0, "Ce": 0.97}, "threshold_shift_V": -0.688, "largest_force_left_eV_per_angstrom": 0.1, "dopants": {"Ce": {"effective_coordination_number": 4.64, "oxygen_bond_angstrom": 2.191, "share_of_its_oxygens_on_Si": 0.39, "share_of_its_oxygens_on_Hf": 0.61}, "Dy": {"effective_coordination_number": 5.4, "oxygen_bond_angstrom": 2.256, "share_of_its_oxygens_on_Si": 0.4, "share_of_its_oxygens_on_Hf": 0.7}}, "Si_O_Si_bridges": 40, "oxygens_on_one_Si": 16, "O_O_bonds": 0}, "structure_from_the_learned_potentials": {"cell_angstrom": [10.5, 10.5, 29.0], "elements": "O Si Si O O Si Si O O Si O O Si O O O O O Si O O O O O O O O O Si O O Si O O O Si Si O O O Si O O O Si O O Si O O Si Si Si O Si O O O O Si O O Si Si Si O Si Si O O O O O O Hf O Hf Hf O O O O Hf Hf O Hf O O O O O O Hf Hf O O Hf Hf O O Hf O O Hf Hf O O O O Hf Hf O O Hf O O Hf O O O O O Hf O O Hf O Hf O Hf O O O O Hf O O O Hf O O O O Hf O O Dy Ce Dy O Ce O O O Ce O O O O Ce O O Dy Dy O O", "tags": "0111010000010110100011110101010100000000111101111010001110010101110110011122112221212211122212112211221222211112112111221212121112222212112211211111111111111111111111", "positions_angstrom": [[0.079, 10.281, 7.616], [8.37, 3.516, 11.432], [6.958, 5.764, 10.333], [0.941, 3.637, 9.814], [1.404, 2.57, 7.412], [6.766, 3.134, 9.057], [5.028, 10.358, 6.98], [2.867, 2.865, 5.302], [10.083, 4.404, 7.635], [9.795, 4.608, 6.024], [2.537, 8.238, 8.384], [8.102, 2.87, 9.956], [1.362, 2.436, 5.79], [8.491, 8.063, 11.549], [4.238, 0.265, 10.797], [9.0, 10.304, 5.456], [7.239, 7.093, 9.483], [5.268, 10.115, 8.559], [1.043, 3.939, 8.212], [8.203, 4.44, 5.673], [8.674, 9.133, 9.041], [7.934, 0.301, 12.983], [1.438, 1.313, 11.204], [0.99, 9.45, 9.815], [4.459, 1.349, 6.676], [0.157, 9.78, 12.227], [0.972, 0.906, 5.4], [4.319, 8.131, 10.41], [0.024, 10.211, 5.978], [1.853, 3.529, 12.485], [4.045, 9.175, 6.447], [4.484, 1.886, 10.775], [6.815, 3.069, 7.456], [0.403, 8.743, 5.457], [2.076, 5.134, 7.817], [9.358, 0.05, 8.668], [3.682, 5.298, 8.039], [0.218, 3.483, 5.263], [10.279, 6.094, 5.574], [7.656, 1.917, 5.337], [4.168, 6.566, 10.9], [8.244, 5.152, 11.137], [9.676, 2.999, 12.197], [3.265, 2.803, 10.29], [0.621, 7.326, 6.197], [3.848, 5.612, 9.631], [9.272, 3.603, 15.527], [5.005, 9.559, 10.06], [6.524, 9.381, 10.691], [2.228, 7.192, 5.986], [1.026, 8.092, 15.572], [4.264, 2.882, 6.148], [7.805, 0.562, 6.202], [8.265, 0.832, 7.747], [0.501, 0.064, 10.855], [5.667, 2.148, 9.697], [6.376, 4.682, 9.318], [6.435, 10.212, 6.197], [4.238, 3.925, 7.405], [10.438, 3.907, 16.653], [4.31, 6.599, 7.285], [0.85, 6.986, 10.328], [3.308, 7.849, 6.995], [1.803, 2.888, 10.998], [1.089, 7.966, 9.089], [9.744, 0.758, 10.049], [7.058, 3.302, 5.885], [7.785, 8.454, 10.162], [3.307, 6.325, 12.213], [5.545, 3.432, 5.268], [0.199, 7.421, 7.781], [5.159, 3.019, 17.776], [1.677, 4.34, 19.404], [6.044, 0.416, 18.183], [4.27, 3.915, 22.211], [0.388, 3.918, 23.685], [0.352, 8.966, 19.532], [5.682, 6.672, 16.619], [5.686, 5.67, 21.728], [3.156, 5.665, 21.923], [2.83, 0.414, 23.734], [0.624, 1.668, 14.64], [6.934, 2.164, 23.311], [5.519, 9.286, 19.539], [8.407, 5.665, 21.923], [6.935, 9.163, 23.311], [6.354, 2.055, 15.146], [7.621, 2.228, 18.859], [6.552, 4.957, 15.959], [8.079, 7.413, 23.735], [5.639, 3.918, 23.683], [5.683, 2.168, 21.726], [0.26, 3.578, 13.778], [1.685, 9.162, 23.313], [0.317, 5.503, 13.423], [6.523, 8.242, 15.496], [1.685, 5.664, 23.314], [4.272, 7.415, 22.212], [0.725, 9.692, 15.702], [4.048, 5.854, 17.763], [1.685, 2.164, 23.311], [0.389, 0.418, 23.684], [9.746, 3.845, 20.116], [9.522, 3.915, 22.211], [9.521, 7.416, 22.211], [0.388, 7.419, 23.687], [0.434, 2.168, 21.728], [10.248, 7.291, 16.132], [2.428, 2.131, 18.531], [8.54, 8.241, 16.478], [0.054, 5.656, 19.539], [3.157, 9.164, 21.923], [5.537, 10.132, 13.833], [8.259, 0.26, 18.484], [8.08, 0.413, 23.734], [7.465, 9.43, 19.619], [6.312, 1.424, 13.319], [7.191, 3.226, 12.523], [2.83, 7.412, 23.736], [3.156, 2.166, 21.922], [7.288, 6.373, 13.609], [8.406, 9.165, 21.923], [3.067, 7.723, 18.256], [2.831, 3.914, 23.737], [9.633, 7.386, 20.111], [9.52, 0.416, 22.21], [4.46, 3.7, 20.098], [0.632, 2.481, 19.584], [10.039, 0.546, 19.823], [4.27, 0.415, 22.21], [5.638, 0.419, 23.684], [0.436, 5.669, 21.729], [8.407, 2.166, 21.921], [5.638, 7.418, 23.687], [5.686, 2.062, 19.495], [0.435, 9.168, 21.727], [4.549, 0.452, 20.131], [10.031, 5.068, 17.69], [6.935, 5.664, 23.313], [5.685, 9.168, 21.728], [4.239, 7.752, 19.974], [1.445, 7.14, 19.246], [8.081, 3.914, 23.736], [3.486, 4.004, 18.473], [5.736, 6.123, 11.394], [3.596, 0.602, 16.014], [2.449, 5.964, 14.189], [9.802, 0.141, 14.096], [10.475, 7.337, 12.259], [10.48, 2.491, 17.585], [1.844, 0.883, 16.724], [8.901, 8.642, 14.332], [9.594, 9.177, 18.02], [1.99, 9.526, 18.419], [6.972, 8.563, 13.295], [8.016, 10.364, 16.469], [1.354, 7.832, 13.994], [4.578, 6.113, 14.831], [7.405, 7.019, 17.544], [6.006, 4.92, 13.756], [4.881, 8.546, 17.576], [4.808, 2.257, 12.305], [5.611, 10.258, 16.127], [7.287, 3.166, 16.75], [2.368, 7.498, 16.284], [1.303, 4.141, 15.746]]}, "structure_after_r2SCAN": {"cell_angstrom": [10.5, 10.5, 29.0], "elements": "O Si Si O O Si Si O O Si O O Si O O O O O Si O O O O O O O O O Si O O Si O O O Si Si O O O Si O O O Si O O Si O O Si Si Si O Si O O O O Si O O Si Si Si O Si Si O O O O O O Hf O Hf Hf O O O O Hf Hf O Hf O O O O O O Hf Hf O O Hf Hf O O Hf O O Hf Hf O O O O Hf Hf O O Hf O O Hf O O O O O Hf O O Hf O Hf O Hf O O O O Hf O O O Hf O O O O Hf O O Dy Ce Dy O Ce O O O Ce O O O O Ce O O Dy Dy O O", "tags": "0111010000010110100011110101010100000000111101111010001110010101110110011122112221212211122212112211221222211112112111221212121112222212112211211111111111111111111111", "positions_angstrom": [[0.079, 10.281, 7.616], [8.44, 3.653, 11.414], [7.057, 5.785, 10.214], [0.953, 3.643, 9.794], [1.404, 2.57, 7.412], [6.839, 3.113, 9.055], [5.028, 10.358, 6.98], [2.867, 2.865, 5.302], [10.083, 4.404, 7.635], [9.795, 4.608, 6.024], [2.537, 8.238, 8.384], [8.169, 2.905, 9.985], [1.362, 2.436, 5.79], [8.641, 8.158, 11.427], [4.289, 0.261, 10.805], [9.0, 10.304, 5.456], [7.324, 7.096, 9.346], [5.268, 10.115, 8.559], [1.043, 3.939, 8.212], [8.203, 4.44, 5.673], [8.656, 9.138, 8.932], [8.053, 0.566, 12.846], [1.537, 1.3, 11.016], [0.882, 9.347, 9.88], [4.459, 1.349, 6.676], [0.218, 9.971, 12.274], [0.972, 0.906, 5.4], [4.289, 8.136, 10.421], [0.024, 10.211, 5.978], [1.966, 3.523, 12.326], [4.045, 9.175, 6.447], [4.548, 1.879, 10.703], [6.815, 3.069, 7.456], [0.403, 8.743, 5.457], [2.076, 5.134, 7.817], [9.358, 0.05, 8.668], [3.682, 5.298, 8.039], [0.218, 3.483, 5.263], [10.279, 6.094, 5.574], [7.656, 1.917, 5.337], [4.248, 6.556, 10.881], [8.369, 5.255, 11.012], [9.72, 3.167, 12.245], [3.349, 2.774, 10.126], [0.621, 7.326, 6.197], [3.867, 5.603, 9.634], [9.515, 3.923, 15.423], [5.017, 9.543, 10.054], [6.546, 9.313, 10.65], [2.228, 7.192, 5.986], [1.269, 8.455, 15.413], [4.264, 2.882, 6.148], [7.805, 0.562, 6.202], [8.265, 0.832, 7.747], [0.515, 0.097, 10.828], [5.781, 2.077, 9.674], [6.411, 4.654, 9.303], [6.435, 10.212, 6.197], [4.238, 3.925, 7.405], [10.717, 4.211, 16.51], [4.31, 6.599, 7.285], [1.004, 6.9, 10.316], [3.308, 7.849, 6.995], [1.905, 2.869, 10.864], [1.109, 7.906, 9.086], [9.734, 0.756, 10.047], [7.058, 3.302, 5.885], [7.833, 8.442, 10.078], [3.595, 6.22, 12.299], [5.545, 3.432, 5.268], [0.199, 7.421, 7.781], [5.429, 3.342, 17.607], [2.009, 4.687, 19.295], [6.399, 0.766, 18.016], [4.594, 4.294, 22.033], [0.712, 4.296, 23.508], [0.657, 9.329, 19.376], [5.963, 6.99, 16.465], [6.01, 6.048, 21.55], [3.48, 6.043, 21.745], [3.154, 0.792, 23.556], [0.807, 1.958, 14.565], [7.258, 2.542, 23.134], [5.854, 9.646, 19.389], [8.731, 6.044, 21.746], [7.259, 9.542, 23.134], [6.563, 2.186, 15.072], [7.929, 2.6, 18.642], [6.6, 5.185, 15.712], [8.403, 7.792, 23.557], [5.963, 4.296, 23.505], [6.007, 2.546, 21.548], [0.492, 3.835, 13.635], [2.009, 9.541, 23.135], [0.624, 5.752, 13.312], [6.816, 8.575, 15.399], [2.009, 6.042, 23.136], [4.595, 7.794, 22.035], [0.936, 10.03, 15.556], [4.298, 6.204, 17.579], [2.008, 2.543, 23.134], [0.713, 0.796, 23.507], [10.062, 4.213, 19.936], [9.846, 4.293, 22.034], [9.845, 7.795, 22.034], [0.712, 7.798, 23.51], [0.758, 2.547, 21.55], [10.521, 7.581, 15.935], [2.726, 2.491, 18.337], [8.838, 8.528, 16.35], [0.388, 6.024, 19.387], [3.481, 9.542, 21.746], [5.702, 10.343, 13.71], [8.579, 0.614, 18.286], [8.404, 0.792, 23.556], [7.807, 9.741, 19.393], [6.428, 1.645, 13.222], [7.21, 3.495, 12.482], [3.153, 7.79, 23.558], [3.48, 2.545, 21.744], [7.388, 6.644, 13.432], [8.73, 9.544, 21.745], [3.375, 8.086, 18.119], [3.154, 4.292, 23.559], [9.948, 7.755, 19.927], [9.844, 0.794, 22.032], [4.801, 4.078, 19.923], [0.945, 2.858, 19.44], [10.344, 0.904, 19.638], [4.594, 0.794, 22.033], [5.962, 0.798, 23.506], [0.76, 6.048, 21.551], [8.731, 2.544, 21.744], [5.962, 7.797, 23.509], [6.016, 2.437, 19.334], [0.759, 9.547, 21.55], [4.883, 0.824, 19.945], [10.427, 5.411, 17.528], [7.259, 6.042, 23.135], [6.009, 9.546, 21.551], [4.549, 8.122, 19.814], [1.774, 7.514, 19.12], [8.404, 4.292, 23.558], [3.788, 4.351, 18.328], [5.856, 6.196, 11.26], [3.851, 0.906, 15.845], [2.627, 6.28, 14.305], [9.901, 0.494, 14.091], [10.673, 7.575, 12.195], [10.788, 2.799, 17.429], [2.113, 1.196, 16.602], [9.126, 8.93, 14.218], [9.919, 9.517, 17.834], [2.294, 9.894, 18.244], [7.188, 8.838, 13.195], [8.363, 10.706, 16.259], [1.618, 8.13, 13.853], [4.812, 6.667, 14.712], [7.746, 7.197, 17.315], [5.982, 5.288, 13.563], [5.202, 8.878, 17.44], [4.863, 2.346, 12.204], [5.866, 10.564, 16.005], [7.493, 3.459, 16.539], [2.596, 7.87, 16.158], [1.58, 4.437, 15.577]]}, "notes_on_the_results": {"known_limit": "Where our DFT code holds a lanthanide's 4f shell in the core, it uses pslibrary's PAW files with an added f projector. That projector was set by agreement with VASP, so a repeat in VASP isn't wholly independent. "}, "run_times": ["melt and quench of 2 cells with the learned potential PET-MAD, 64 runs (166 atoms): 2,069 to 6,482 s each on 4 vCPUs (AMD EPYC, Intel Xeon).", "r²SCAN relaxation in our DFT code, 128 runs (166 atoms): 449 to 12,205 s each on 16 vCPUs (AMD EPYC, Intel Xeon).", "HSE06 single point in our DFT code, 3 runs (166 atoms): 586 to 864 s each on 16 vCPUs (AMD EPYC, Intel Xeon)."]}